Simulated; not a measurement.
{"formula": "CoSiO3", "space_group": "Pbca", "property": "electronic permittivity and Born charges", "method": {"name": "HSE06 perturbation theory, with the ions held, on the structure from r²SCAN+U (U = 2.3 eV on Co), in its magnetic order", "program": "dft", "known_error": "In our tests of HSE06 on 15 magnetic insulators, beside four in which it gave no value or didn't finish, the electronic permittivity was typically 6% from the measured one, and no crystal's mean error was much over 10%, except in two compounds of Eu, whose values were 20 and 51% too high."}, "notes": ["The indices and the reflectance, at normal incidence, hold well below the gap and above the vibrations, and the polarisability is by Clausius and Mossotti's relation. A single permittivity is a mean over directions, and the single index and the reflectance follow from the mean electronic permittivity. The principal indices are listed lowest first, and the birefringence is their spread.", "Tensors have x along a and y in the plane of a and b, and a Born tensor is that of the atom at its site's listed position, with a row for each direction of the field. An element's sites are numbered in the structure's order.", "The structure's stability wasn't tested in HSE06.", "The remaining notes are on the crystal's structure and ground state.", "The measured crystal that matches it was made under high pressure, and may be only metastable at normal pressure.", "In our tests on oxides, the gap in r²SCAN with a U missed measured ones by 0.5 eV on average, and was about as often too wide as too narrow.", "r²SCAN+U can choose the wrong magnetic order, or give one to a crystal that really has none."], "structure": {"cell": {"a": 5.207, "b": 18.344, "c": 8.915}, "sites": [["Co", "8c", 0.13, 0.1238, 0.1546], ["Co", "8c", 0.1393, 0.1233, 0.5122], ["Si", "8c", 0.0513, 0.728, 0.6596], ["Si", "8c", 0.2063, 0.0273, 0.8357], ["O", "8c", 0.0368, 0.684, 0.1619], ["O", "8c", 0.0555, 0.6909, 0.4971], ["O", "8c", 0.0955, 0.5525, 0.6981], ["O", "8c", 0.1758, 0.1965, 0.7304], ["O", "8c", 0.1902, 0.5679, 0.9827], ["O", "8c", 0.2071, 0.5613, 0.3401]], "relaxed_in": "r²SCAN+U (U = 2.3 eV on Co)", "starting_structure": "a measured one from the Crystallography Open Database"}, "values": {"electronic_permittivity": 3.19, "refractive_index": 1.79, "principal_refractive_indices": [1.78, 1.785, 1.794], "birefringence": 0.015, "reflectance_below_the_gap": 0.08, "electronic_polarisability_Å3_per_formula_unit": 5.36, "electronic_permittivity_tensor": [[3.22, 0, 0], [0, 3.19, 0], [0, 0, 3.17]], "born_charges_e": [{"site": "Co1", "mean": 2.21, "tensor": [[2.23, -0.07, -0.08], [0.03, 2.01, 0], [-0.08, -0.02, 2.4]]}, {"site": "Co2", "mean": 2.26, "tensor": [[2.41, 0.13, 0.09], [0.22, 2.23, 0.1], [0.09, 0.07, 2.14]]}, {"site": "Si1", "mean": 3.4, "tensor": [[3.36, -0.11, -0.3], [-0.08, 3.58, 0.38], [-0.26, 0.02, 3.26]]}, {"site": "Si2", "mean": 3.4, "tensor": [[3.45, 0.08, 0], [0.14, 3.58, 0.33], [0.15, 0.03, 3.16]]}, {"site": "O1", "mean": -1.87, "tensor": [[-1.63, -0.04, 0], [0.02, -2.37, 0], [0.07, -0.05, -1.63]]}, {"site": "O2", "mean": -1.83, "tensor": [[-1.68, 0.11, -0.12], [0.15, -1.78, -0.59], [-0.04, -0.57, -2.01]]}, {"site": "O3", "mean": -1.93, "tensor": [[-2.45, -0.14, -0.51], [-0.15, -1.51, 0.19], [-0.53, 0.19, -1.81]]}, {"site": "O4", "mean": -1.9, "tensor": [[-2.25, -0.01, 0.77], [-0.02, -1.58, -0.27], [0.7, -0.23, -1.88]]}, {"site": "O5", "mean": -1.84, "tensor": [[-1.8, 0.24, 0.01], [0.34, -1.74, -0.59], [0.13, -0.58, -1.97]]}, {"site": "O6", "mean": -1.9, "tensor": [[-1.63, -0.02, 0], [0.04, -2.43, -0.02], [0.02, -0.09, -1.65]]}]}, "ground_state": {"method": "r²SCAN+U", "program": "dft", "energy_above_hull_meV_per_atom": 6, "magnetic_order": "antiferromagnetic"}, "run_times": {"this_property": ["HSE06 single point (80 atoms, 6 k-points, spin-polarised): 3.9 h on 16 vCPUs (AMD EPYC).", "HSE06 DFPT permittivity and Born charges with their ground state (80 atoms, 6 k-points, further k-points of its own for the field's response, spin-polarised): 34 min on 32 vCPUs (Intel Xeon).", "Together these used 80 vCPU-hours."]}}